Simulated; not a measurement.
{"formula": "NbBO4", "space_group": "I4_1/amd", "property": "electric field gradients and quadrupole couplings", "method": {"name": "r²SCAN", "program": "dft", "known_error": "In our tests on 74 crystals, 83 quadrupole couplings of various elements lay typically 10% from the measured ones, and within 25% four times in five, though small ones can be far off."}, "notes": ["The gradients are for atoms at rest. Vzz is the tensor's principal value of largest size. A coupling is the size of eQVzz/h, for the isotope's tabulated quadrupole moment Q (Stone, IAEA, INDC(NDS)-0833, 2021).", "The remaining notes are on the crystal's structure and ground state.", "In a wide-gap oxide of Ti, V, Nb, Ta, Mo or W, the gap in r²SCAN is typically 0 to 15% below the measured edge of absorption, by our tests."], "caution": "Some of these results are doubtful; see the notes after them.", "structure": {"origin_choice": 2, "cell": {"a": 6.238, "c": 5.474}, "sites": [["Nb", "4a", 0, 0.75, 0.125], ["B", "4b", 0, 0.25, 0.375], ["O", "16h", 0, 0.0719, 0.2]], "relaxed_in": "r²SCAN", "starting_structure": "a measured one from the Crystallography Open Database"}, "values": {"sites": {"Nb": {"Vzz_1e21_V_per_m2": -2.34, "asymmetry": 0.0, "isotope": "93Nb", "quadrupole_coupling_size_MHz": 18.1, "highest_NQR_line_MHz": 3.01}, "B": {"Vzz_1e21_V_per_m2": -0.072, "asymmetry": 0.0, "Vzz_axis": "along c", "isotope": "11B", "quadrupole_coupling_size_MHz": 0.07, "highest_NQR_line_MHz": 0.035}, "O": {"Vzz_1e21_V_per_m2": -6.4, "asymmetry": 0.89, "isotope": "17O", "quadrupole_coupling_size_MHz": 3.96, "highest_NQR_line_MHz": 1.07}}}, "ground_state": {"method": "r²SCAN", "program": "dft", "energy_above_hull_meV_per_atom": 0, "magnetic_order": "none"}, "notes_on_the_results": {"notes": ["By Löwdin's projections, B's p orbital along the axis of Vzz holds 0.60 electrons, and the two across it 0.59 each on average. These counts move charge from anions to cations, so they compare only between sites with like neighbours, and to about 0.03 electron. So small an imbalance says little about the gradient.", "Where the asymmetry is near 1, Vzz's sign and axis say little."]}, "run_times": {"this_property": ["r²SCAN single point with electric field gradients (12 atoms, 7×7×7 k-mesh): 3 s on 4 vCPUs (AMD EPYC).", "r²SCAN single point (12 atoms, 7×7×7 k-mesh): 7 s on 4 vCPUs (Intel Xeon).", "Together these used 40 vCPU-seconds."]}}